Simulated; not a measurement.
{"formula": "Ba3La2PuTe6", "space_group": "C2/m", "property": "electric field gradients and quadrupole couplings", "method": {"name": "r²SCAN+rVV10", "program": "dft", "known_error": "These runs use the DFT code's usual PAW data, as the ground state did."}, "notes": ["The gradients are for atoms at rest. Vzz is the tensor's principal value of largest size. A coupling is the size of eQVzz/h, for the isotope's tabulated quadrupole moment Q (Stone, IAEA, INDC(NDS)-0833, 2021). A site's number counts its element's sites in the structure's order.", "Spin–orbit coupling is left out, which can move the gradients at and beside Pu and Te. In our tests it moved some heavy elements' by next to nothing, and Bi's in Bi₂Se₃ by over half.", "The gradients are those of the magnetic state, whose order, uneven filling of the orbitals or slight distortion can give a site a gradient or an asymmetry that the structure's symmetry forbids. Where it makes a site's atoms differ, the largest is given. An NQR line leaves out the hyperfine field of that order, which would split it.", "The remaining notes are on the crystal's structure and ground state.", "A partly filled 5f shell has several states in r²SCAN, and a calculation can end in one that is up to 0.1 eV per atom above the lowest, with another gap and another ranking of the magnetic orders. In our tests, r²SCAN's volumes for metals with moments on plutonium ran from 6% too small to 10% too large.", "The ground state's moments on plutonium are the spins alone, without the orbital moments that spin–orbit coupling brings. The real moments on plutonium, and their order, may be quite different, and in many such metals they vanish.", "DFT can miss strong correlation in the 5f bands of plutonium, so the real states at the Fermi level may be quite different.", "r²SCAN+rVV10 can give a metal moments that are too large, or that the real one lacks, and can choose the wrong order."], "caution": "Some of these results are doubtful; see the notes after them.", "values": {"sites": {"Ba1": {"Vzz_1e21_V_per_m2": -2.13, "asymmetry": 0.02, "isotope": "137Ba", "quadrupole_coupling_size_MHz": 12.2, "highest_NQR_line_MHz": 6.09}, "Ba2": {"Vzz_1e21_V_per_m2": -2.12, "asymmetry": 0.04, "isotope": "137Ba", "quadrupole_coupling_size_MHz": 12.1, "highest_NQR_line_MHz": 6.06}, "La": {"Vzz_1e21_V_per_m2": 0.75, "asymmetry": 0.71, "Vzz_axis": "at 54° to its shortest bond (to Te)", "isotope": "139La", "quadrupole_coupling_size_MHz": 3.75, "highest_NQR_line_MHz": 0.761}, "Pu": {"Vzz_1e21_V_per_m2": null}, "Te1": {"Vzz_1e21_V_per_m2": null}, "Te2": {"Vzz_1e21_V_per_m2": null}, "Te3": {"Vzz_1e21_V_per_m2": null}}}, "structure": {"cell": {"a": 20.751, "b": 4.686, "c": 9.559, "beta": 104.69}, "sites": [["Ba", "2a", 0, 0, 0], ["Ba", "4i", 0.3329, 0, 0.6658], ["La", "4i", 0.3339, 0, 0.1673], ["Pu", "2c", 0, 0, 0.5], ["Te", "4i", 0.1609, 0, 0.5935], ["Te", "4i", 0.1712, 0, 0.073], ["Te", "4i", 0.4959, 0, 0.2646]], "relaxed_in": "r²SCAN+rVV10", "starting_structure": "a calculated one from the Alexandria database"}, "ground_state": {"method": "r²SCAN+rVV10", "program": "dft", "energy_above_hull_meV_per_atom": 29, "magnetic_order": "ferromagnetic", "kind_of_order_is_decided_in_this_method": false}, "notes_on_the_results": {"notes": ["In 10²¹ V/m², Vzz comes out as −2.2 (asymmetry 0.62) at Pu. That isn't given as a value, since the f shell may be partly filled, and this calculation can't be relied on for which of its orbitals are filled.", "In 10²¹ V/m², Vzz comes out as +0.24 (asymmetry 0.02) at Te1, −0.18 (asymmetry 0.18) at Te2 and +0.46 (asymmetry 0.58) at Te3. That isn't given as a value, since it changes much with the k-points.", "At La, a coarser mesh of k-points changes the gradient by 23%.", "At Ba1 and Ba2, a coarser mesh of k-points may change the gradient by up to a quarter, or by 0.04 × 10²¹ V/m² where it is small.", "The remaining notes are on the crystal's structure and ground state.", "The magnetic order is undecided, since the states that were compared may fill their orbitals differently."]}, "run_times": {"this_property": ["r²SCAN+rVV10 single point with electric field gradients (12 atoms, 450 k-points, spin-polarised): 5.0 min on 16 vCPUs (Intel Xeon).", "r²SCAN+rVV10 single point with electric field gradients on a coarser k-mesh as a check (12 atoms, 240 k-points, spin-polarised): 3.1 min on 16 vCPUs (Intel Xeon).", "Together these used 2.2 vCPU-hours."]}}